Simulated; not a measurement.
{"formula": "C6H8Cl2F3N3", "space_group": "Cmcm", "property": "spin–orbit splittings at the band edges", "method": {"name": "r²SCAN with spin–orbit coupling", "program": "dft", "known_error": "In our tests on 11 semiconductors with no atom heavier than tellurium, r²SCAN's split-off energies were typically 5% under the measured ones (in Carrier and Wei, arXiv:cond-mat/0403409), while its gaps are usually too narrow, and its spin splittings have had only one test against measurement (Sakano et al., arXiv:1205.3005)."}, "notes": ["The bands, and so the gap, were made self-consistent with spin–orbit coupling, with no atom moved.", "The crystal has an inversion, which with time reversal keeps every level twofold, so no band's spins are split.", "The remaining notes are on the crystal's structure and ground state.", "In a crystal of molecules, the gap in r²SCAN+rVV10 was typically 35 to 45% narrower than by G₀W₀ in our tests."], "structure": {"cell": {"a": 15.871, "b": 9.518, "c": 6.009}, "sites": [["C", "4c", 0, -0.0144, 0.25], ["C", "4c", 0, 0.2834, 0.25], ["C", "8g", 0.0747, 0.0605, 0.25], ["C", "8g", 0.0756, 0.2056, 0.25], ["H", "8g", 0.0541, 0.482, 0.25], ["H", "8g", 0.2067, 0.2092, 0.25], ["H", "16h", 0.1622, 0.3398, 0.1072], ["N", "4c", 0, 0.425, 0.25], ["N", "8g", 0.1556, 0.2784, 0.25], ["Cl", "8g", 0.1687, 0.6263, 0.25], ["F", "4c", 0, 0.8458, 0.25], ["F", "8g", 0.1471, -0.0106, 0.25]], "relaxed_in": "r²SCAN+rVV10", "starting_structure": "a calculated one from the Materials Cloud three-dimensional crystals database, as copied in the data set Massive Atomic Diversity"}, "values": {"r²SCAN_gap_without_the_coupling_eV": 2.87, "r²SCAN_gap_with_the_coupling_eV": 2.87, "valence_top_at": "Γ", "conduction_bottom_at": "Γ", "valence_spin_splitting_meV": 0, "valence_spin_splitting_coefficient_α_eV_Å": 0, "conduction_spin_splitting_meV": 0, "conduction_spin_splitting_coefficient_α_eV_Å": 0}, "ground_state": {"method": "r²SCAN+rVV10", "program": "dft", "energy_above_hull_meV_per_atom": 192, "magnetic_order": "none"}, "notes_on_the_results": {"notes": ["Without the coupling, neither edge is a threefold level that lies clear of the other bands, so no split-off energy is given."]}, "run_times": {"this_property": ["r²SCAN single point (44 atoms, 24 k-points): 13 s on 4 vCPUs (AMD EPYC).", "r²SCAN single point (44 atoms, 96 k-points): 9 s on 16 vCPUs (AMD EPYC).", "r²SCAN single point with band energies (44 atoms, 24 k-points, bands at 48 k-points): 13 s on 16 vCPUs (AMD EPYC).", "r²SCAN single point with band energies (44 atoms, 24 k-points, bands at 4 k-points): 12 s on 4 vCPUs (AMD EPYC).", "r²SCAN+SOC single point with band energies (44 atoms, 24 k-points, with a search for the band edges over many further k-points): 17 s on 16 vCPUs (AMD EPYC).", "Together these used 12 vCPU-minutes."]}}